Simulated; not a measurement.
{"formula": "SiO2", "space_group": "P4_32_12", "property": "Seebeck coefficient against doping and temperature", "of": {"carriers": "holes"}, "method": {"name": "Boltzmann equation at a constant relaxation time, on HSE06's bands with spin–orbit coupling, as our own script fitted them to its levels and r²SCAN's", "program": "The DFT code and BoltzTraP2 26.3.1", "known_error": "In our only tests with gaps over 1 eV in r²SCAN, on three oxides and TiCoSb, whose gaps reach 2.2 eV, it fell short of all 14 measured coefficients, typically by a third. Our checks add no k-points between the lines that a note describes, so a value can occasionally be off by several times what they show, above all where many bands cross near an edge, as in a supercell."}, "notes": ["Each mass is that of one parabolic band with as many holes and the same conductivity or Seebeck coefficient.", "The values without an axis are for grains of all orientations side by side.", "While one sign of carrier conducts, the coefficient depends on how the relaxation time changes with energy, and not on its length. The second set of values has scattering in proportion to the density of states, which in doped crystals missed measurements by more, nearly always falling short, and sometimes had the wrong sign.", "Doping only moves the Fermi level in the static crystal's bands, which is crude at 10²¹ per cm³. Phonon drag and polarons are left out, and whether the crystal can be so doped or so heated isn't calculated.", "The remaining notes are on the crystal's structure and ground state.", "A real form can lie above another if it is made at high pressure or temperature. DFT can also misrank two forms, as r²SCAN puts rutile above anatase, and hcp Co above bcc.", "The gap in r²SCAN is typically 20 to 30% too narrow, by our tests."], "caution": "Some of these results are doubtful; see the notes after them.", "structure": {"cell": {"a": 7.527, "c": 8.645}, "sites": [["Si", "4a", 0.085, 0.085, 0], ["Si", "8b", 0.1194, 0.6749, 0.999], ["O", "8b", 0.0576, 0.3753, 0.404], ["O", "8b", 0.1191, 0.8836, 0.4521], ["O", "8b", 0.1359, 0.2057, 0.1469]], "relaxed_in": "r²SCAN", "starting_structure": "a measured one from the Crystallography Open Database"}, "values": {"net_doping_per_cm3": [1e+18, 1e+19, 1e+20, 1e+21], "seebeck_coefficient_microvolt_per_K": {"300 K": [768, 569, 371, 170], "600 K": [816, 618, 419, 220], "900 K": [857, 659, 460, 263]}, "seebeck_coefficient_with_scattering_by_density_of_states_microvolt_per_K": {"300 K": [745, 547, 350, 159], "600 K": [814, 615, 417, 220], "900 K": [860, 661, 463, 267]}, "seebeck_coefficient_by_axis_microvolt_per_K": {"a": {"300 K": [764, 566, 367, 166], "600 K": [811, 613, 414, 215], "900 K": [851, 653, 454, 257]}, "c": {"300 K": [798, 600, 401, 198], "600 K": [null, null, null, null], "900 K": [null, null, null, null]}}, "conductivity_over_relaxation_time_1e18_per_ohm_m_s": {"300 K": [0.004, 0.04, 0.4, 3.5], "600 K": [0.0024, 0.024, 0.23, 2.2], "900 K": [0.0017, 0.017, 0.17, 1.6]}, "conductivity_over_relaxation_time_by_axis_1e18_per_ohm_m_s": {"a": {"300 K": [0.0053, 0.053, 0.53, 4.7], "600 K": [0.003, 0.03, 0.3, 2.8], "900 K": [0.0022, 0.022, 0.22, 2.0]}, "c": {"300 K": [0.0013, 0.013, 0.13, 1.3], "600 K": [null, null, null, null], "900 K": [null, null, null, null]}}, "fermi_level_below_the_valence_band_top_eV": {"300 K": [-0.18, -0.12, -0.06, 0.0], "600 K": [-0.41, -0.29, -0.18, -0.05], "900 K": [-0.66, -0.48, -0.3, -0.12]}, "conductivity_mass_in_electron_masses": {"300 K": [7.0, 7.0, 7.1, 8.0], "600 K": [12, 12, 12, 13], "900 K": [16, 16, 16, 17]}, "seebeck_mass_in_electron_masses": {"300 K": [8.4, 8.4, 8.3, 7.3], "600 K": [6.1, 6.1, 6.0, 5.7], "900 K": [5.6, 5.6, 5.5, 5.4]}, "highest_power_factor_over_relaxation_time_1e10_W_per_m_K2_s": {"300 K": 10, "600 K": 10, "900 K": 11}, "doping_at_that_power_factor_per_cm3": {"300 K": 7e+20, "600 K": 1e+21, "900 K": 1e+21}, "seebeck_coefficient_at_that_power_factor_microvolt_per_K": {"300 K": 197, "600 K": 220, "900 K": 263}, "gap_of_these_bands_eV": 7.56}, "ground_state": {"method": "r²SCAN", "program": "dft", "energy_above_hull_meV_per_atom": 11, "magnetic_order": "none"}, "notes_on_the_results": {"notes": ["The holes are so heavy that they may hop rather than move in bands, which the calculation assumes.", "The bands are r²SCAN's, corrected by a fit to HSE06's own levels at 34 k-points. Near the edges the fit misses a point that is left out of it by about 1 meV, on average.", "The bands have a gap of 7.56 eV.", "Within 0.3 eV of their top, the valence bands have maxima at X (2 valleys, shared by 2 bands), at Γ (one valley, with one spin, 0.05 eV lower), at A (one valley, 0.09 eV lower), at A (one valley, 0.12 eV lower) and further off at other points. Valleys with a barrier of under 15 meV between them count as one. Where the coupling parts the spins, a valley that is named for a point may lie beside it. Where two bands cross, the interpolation can make the crossing look like a valley.", "The sums count the calculated bands' states within 1.2 eV of the band edges, with BoltzTraP2's limit on the Fermi function's argument (fd._FD_XMAX) set to 60. For the second set, our script finds the mean squared velocity at each energy in bins of 0.005 meV, on up to eight randomly shifted k-meshes.", "BoltzTraP2 interpolated the bands from 121 k-points that symmetry leaves distinct, and misses further points near the edges by about 4 meV. The crystal's lattice planes lie up to 8.6 Å apart, so each k-point near a band edge was put on a line of 20 across the zone, at right angles to those planes. As a check, the sums were repeated with lines of half as many, and with a Fourier series that is smoother from one line to the next, each time with other random shifts. That changes the given tables of Seebeck coefficients and conductivities by 3% or less, with a coefficient's size taken as at least 86 μV/K and at most 500. Any that it changes by over 5%, or doesn't give, is null, as is an axis's coefficient wherever its conductivity is. So is any mass or power factor that rests on one, or itself changes by over 10%, or whose best doping isn't settled.", "The highest power factor is sought among the dopings of 10¹⁷ to 10²¹ per cm³ that give the coefficient the carriers' own sign, and leave the Fermi level within 0.5 eV of the gap. At 600 and 900 K it is still rising at one of those limits.", "The remaining notes are on the crystal's structure and ground state.", "The crystal lies 11 meV per atom above another structure of this formula, a measured one (COD 9005017) in space group P3_221."]}, "run_times": {"this_property": ["r²SCAN+SOC single point with band energies, 5 runs (36 atoms, 3×3×3 k-mesh): from 37 s (bands at 4 k-points) to 12 min (bands at 46 k-points) on 16 vCPUs, summing to 22 min.", "Gaussian-process model of a hybrid's correction to the bands, 3 runs: 1 to 2 s each on 4 vCPUs, summing to 4 s.", "HSE06+SOC single point with band energies, 3 runs (36 atoms, 8 k-points, light settings): from 20 min to 21 min (both of those: bands at 9 k-points) on 32 vCPUs (AMD EPYC), summing to 62 min.", "BoltzTraP2, band interpolation and Boltzmann transport, 3 runs (36 atoms, 44 bands): from 53 s to 57 s (both of those: 121 irreducible k-points) on 4 vCPUs (AMD EPYC), summing to 2.7 min.", "BoltzTraP2, band interpolation and search for valleys (36 atoms, 44 bands, 35 irreducible k-points): 3 s on 4 vCPUs (AMD EPYC).", "Together these used 39 vCPU-hours."]}}